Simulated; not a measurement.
{"formula": "GdRuSi", "space_group": "P4/nmm", "property": "electric field gradients and quadrupole couplings", "method": {"name": "r²SCAN", "program": "dft", "known_error": "In our tests on 74 crystals, none a known magnet or with a U, 83 quadrupole couplings lay typically 10% from the measured ones, but small ones can be far off, and in four salts with nearly degenerate d orbitals Fe's Mössbauer splittings were mostly 1.6 to 3 times too large."}, "notes": ["The gradients are for atoms at rest. Vzz is the tensor's principal value of largest size. A coupling is the size of eQVzz/h, for the isotope's tabulated quadrupole moment Q (Stone, IAEA, INDC(NDS)-0833, 2021).", "Spin–orbit coupling is left out, which can move the gradients at and beside Gd. In our tests it moved some heavy elements' by next to nothing, and Bi's in Bi₂Se₃ by over half.", "The gradient at Gd is less sure than the known error says: in our tests on three metals, Gd's was 0.4 to 1.6 times the measured one.", "The gradients are those of the magnetic state, whose order, uneven filling of the orbitals or slight distortion can give a site a gradient or an asymmetry that the structure's symmetry forbids. Where it makes a site's atoms differ, the largest is given. An NQR line leaves out the hyperfine field of that order, which would split it.", "The remaining notes are on the crystal's structure and ground state.", "r²SCAN can choose the wrong magnetic order in a metal."], "caution": "Some of these results are doubtful; see the notes after them.", "structure": {"origin_choice": 2, "cell": {"a": 4.185, "c": 6.72}, "sites": [["Gd", "2c", 0.25, 0.25, 0.3225], ["Ru", "2a", 0.75, 0.25, 0], ["Si", "2c", 0.25, 0.25, 0.8212]], "relaxed_in": "r²SCAN", "starting_structure": "a measured one from the Crystallography Open Database"}, "values": {"sites": {"Gd": {"Vzz_1e21_V_per_m2": -6.51, "asymmetry": 0.0, "Vzz_axis": "along c (towards a neighbouring Si)", "isotope": "155Gd", "quadrupole_coupling_size_MHz": 200, "highest_NQR_line_MHz": 100.0}, "Ru": {"Vzz_1e21_V_per_m2": 7.62, "asymmetry": 0.0, "isotope": "101Ru", "quadrupole_coupling_size_MHz": 84.7, "highest_NQR_line_MHz": 25.4}, "Si": {"Vzz_1e21_V_per_m2": 0.23, "asymmetry": 0.0}}}, "ground_state": {"method": "r²SCAN", "program": "dft", "energy_above_hull_meV_per_atom": 0, "magnetic_order": "ferromagnetic"}, "notes_on_the_results": {"notes": ["At Ru and Si, a coarser mesh of k-points may change the gradient by up to a quarter, or by 0.04 × 10²¹ V/m² where it is small.", "The remaining notes are on the crystal's structure and ground state.", "Learned potentials relaxed some other structures of this formula and put them higher, and DFT didn't calculate them, so one may still be lower."]}, "run_times": {"this_property": ["r²SCAN single point with electric field gradients, 2 runs (6 atoms, spin-polarised): 32 s (1,536 k-points) and 48 s (3,388 k-points) on 16 vCPUs (AMD EPYC)."]}}